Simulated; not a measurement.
{"formula": "MgMoRh6", "space_group": "P4/mmm", "property": "optical response and colour of a metal", "method": {"name": "r²SCAN", "program": "dft", "known_error": "In our tests on 21 metals, its reflectance near 633 nm missed the measured one by 4 percentage points in the median, but by 19 to 28 in copper, TiN and AuAl₂, and in an earlier test by 38 in VN."}, "notes": ["The spectrum is that of independent particles, without local fields or spin–orbit coupling. The free electrons' damping isn't calculated, but taken as 0.1 eV. The transitions between bands are smeared by 0.1 eV, and their lifetimes, which would smooth peaks and dips, are left out.", "A reflectance is a flat surface's at normal incidence, and the colour is that of its mirror reflection in daylight. They and ε are means over polarisations. The film is free-standing and has that mean ε, and the sunlight is AM1.5G. The sphere is far smaller than the wavelength, and a value for a range is a mean over photon energy.", "The lowest plasmon is taken as the first energy at which ε₁ rises through zero with an ε₂ under 2, or under 5 if that zero is sharp. The strongest peak of energy loss can lie far higher. Over 8 eV ε₁ often grazes zero, so the plasmon can be many eV wide, and another zero could have counted. Its energy hasn't been tested against measurement."], "values": {"unscreened_plasma_energy_of_free_electrons_eV": 5.23, "least_unscreened_plasma_energy_over_polarisations_eV": 5.07, "polarisation_of_plasmon_and_onset": "none, as they are those of the mean ε", "lowest_plasmon_eV": 9.88, "interband_onset_eV": null, "reflectance_percent": {"450 nm": 73, "550 nm": 72, "633 nm": 73, "650 nm": 73}, "permittivity_at_633_nm": {"ε1": -18, "ε2": 46}, "interband_ε2": {"0.5 eV": 76, "0.75 eV": 65, "1 eV": 64, "1.25 eV": 64, "1.5 eV": 65, "2 eV": 44, "3 eV": 21, "5 eV": 6.1}, "plasmonic_quality_−ε1/ε2_at_633_nm": 0.38, "colour_CIELAB": {"L*": 88, "a*": 1, "b*": -1, "C*": 1}, "sunlight_absorbed_by_an_opaque_piece_percent": 27, "daylight_through_a_10_nm_film_percent": 8, "width_of_hyperbolic_range_eV": 0.0, "absorption_of_a_small_sphere_in_water_um2_per_um3": {"400 to 700 nm": 6.8, "700 to 1350 nm": 2.2}, "mean_interband_ε2_from_800_to_2500_nm": 65}, "structure": {"cell": {"a": 5.435, "c": 3.813}, "sites": [["Mg", "1a", 0, 0, 0], ["Mo", "1c", 0.5, 0.5, 0], ["Rh", "2f", 0, 0.5, 0], ["Rh", "4k", 0.2555, 0.2555, 0.5]], "relaxed_in": "r²SCAN", "starting_structure": "a guess, made by putting other elements into another crystal's structure, and relaxing or resizing it with learned potentials"}, "ground_state": {"method": "r²SCAN", "program": "dft", "energy_above_hull_meV_per_atom": 0, "magnetic_order": "none"}, "notes_on_the_results": {"notes": ["The free electrons' plasma energy is 5.23 eV (5.3 across c and 5.1 along c). The mean ε₁ first rises through zero at 0.96 eV, but with an ε₂ of 68 that is too damped to count as a plasmon. The lowest zero that is sharp, or has little loss, is the plasmon at 9.88 eV.", "The mean ε₂ of the transitions between bands is already over 1 at 0.3 eV, the lowest energy that is looked at, so no onset is given. A clear window, in which it stays under 1 just above the plasmon, is looked for only where the plasmon lies under 5 eV.", "At 633 nm, depending on the polarisation, it reflects 75% across c and 69% along c, a contrast of 5 points by the unrounded values.", "The absorption of a small sphere of it in water has no strong, clear peak between 0.5 and 5 eV, but rises to 76 μm² per μm³ by 5 eV. The sphere's plasmon needs ε₁ near −3.5 and a small ε₂.", "From 0.78 eV to 0.96 eV, ε₁ is negative for one polarisation and positive for another. But to count as hyperbolic it has to be larger in size than ε₂ in both, and no such range is 0.05 eV wide. Within that stretch it comes nearest at 0.84 eV, where ε is −5.2 + 72i across c and 2.2 + 73i along c."]}, "run_times": {"this_property": ["r²SCAN single point with independent-particle optics (8 atoms, 504 k-points, 71 empty bands): 18 min on 4 vCPUs (AMD EPYC)."]}}